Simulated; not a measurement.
{"formula": "Sr2TeF2", "space_group": "I4/mmm", "property": "point defect", "of": {"defect": "O on F's site"}, "method": {"name": "r²SCAN supercell at one k-point, searched from several starting structures in PBEsol, relaxed in VASP, given its energies by single points in our DFT code, corrected for its size, and set against HSE06's band edges", "program": "VASP 6.6.1 for the supercells' structures, with our DFT code for their energies, our DFT code for the band edges and the permittivity, and pydefect 0.10.1 for the correction", "known_error": "Twenty-four acceptors' levels were 0.26 eV from measured ones on average, and mostly too deep; formation energies were 0.5 eV off for Schottky and Frenkel pairs, nearly all in halides, and a like calculation of neutral oxygen vacancies was 0.8 eV off. All those tests but the oxygen vacancies' had VASP's energies for the supercells, and not our DFT code's. The cells weren't relaxed again in our DFT code, which would usually change the energies only slightly."}, "notes": ["Charges from +1 to −1 were calculated, in a supercell of 60 atoms whose images lie 11.8 Å apart. There, at one mean-value k-point, away from Γ, VASP relaxed eight defect structures with PBEsol, and then, with r²SCAN, the best at each charge that the defect held. A relaxation stops, often at its first step in the second functional, once it is predicted to gain under 4 meV more in the first or 8 meV in the second, and that gain is counted. One that runs out of steps may have up to 50 meV left. The size correction (after Kumagai and Oba) uses a static permittivity of 10.7 to 11.8 by axis.", "The remaining notes are on the crystal's structure and ground state.", "The gap in r²SCAN is typically 20 to 30% too narrow, by our tests."], "caution": "Some of these results are doubtful; see the notes after them.", "structure": {"cell": {"a": 4.161, "c": 13.18}, "sites": [["Sr", "4e", 0, 0, 0.3534], ["Te", "2a", 0, 0, 0], ["F", "4d", 0, 0.5, 0.25]], "relaxed_in": "r²SCAN", "starting_structure": "a calculated one, made by putting other elements into a structure from the Materials Project or the Crystallography Open Database and relaxing it with the learned potential PET-OMat"}, "values": {"host_band_gap_eV": 3.12, "stable_charges": [0, -1], "transition_levels": [{"charges": "0/-1", "above_valence_band_eV": 0.07, "below_conduction_band_eV": 3.05, "kind": "shallow acceptor"}], "formation_energy_with_fermi_level_at_valence_band_top_eV": {"0": 0.64, "-1": 0.71}, "formation_energy_with_fermi_level_in_mid_gap_eV": -0.85, "growth_for_these_energies": {"favours_the_defect": "most", "chemical_potentials_from_elements_at_0_K_eV": {"O": -2.4, "F": -4.58}, "in_equilibrium_with": ["the phases into which the crystal would decompose, in its place", "solid SrF₂ from the Materials Project", "solid SrTe from the Materials Project", "solid SrO from the Materials Project", "solid Sr₃TeO₆ from the Materials Project"]}}, "ground_state": {"method": "r²SCAN", "program": "our DFT code", "energy_above_hull_meV_per_atom": 16, "magnetic_order": "none"}, "notes_on_the_results": {"notes": ["Aligned by the mean electrostatic potential, HSE06's valence-band top lies 0.26 eV below r²SCAN's, and its conduction-band bottom 0.06 eV above r²SCAN's, whose gap is 2.81 eV with the supercell's settings. These values leave out spin–orbit coupling, which narrows the ground state's gap by 0.04 eV. Unless it is said below, a deep level stays put while those edges move, so its depth changes by that edge's shift.", "The formation energies and levels are from single points in our DFT code with r²SCAN, at the same k-point, on the structures that VASP relaxed: the perfect cell's and the defect's at a charge of −1. The elements' energies are our DFT code's too, as the chemical potentials are. The structures, the spins, the orbitals that decide which states count and the band masses are VASP's. So are r²SCAN's own gap and band edges above.", "The level (0/−1) is shallow: no deeper state of its hole was found by a search that began in PBEsol, and a hydrogen-like model with a calculated band mass of 0.65 free-electron masses binds it by roughly 0.067 eV.", "At a charge of −1, it has 4 Sr at 2.36 Å and 4 F at 3.02 Å, where F had 4 Sr at 2.49 Å and 4 F at 2.94 Å.", "These energies put the crystal 16 meV per atom above its competing phases of other formulas, which is within the functional's error, so it is taken as level with them, which narrows the chemical potentials' range or fixes them.", "F₂ and O₂ are taken as no richer than at 1000 K and 1 bar, and all else is at 0 K. With the Fermi level less than 2.42 eV below the conduction-band bottom its energy is below zero, so it would form until it had pushed the Fermi level back.", "Only the nearest neighbours are listed, so longer bonds may be left out. HSE06 often makes so wide a gap too narrow, by a few tenths of an eV or, in the widest, by over 2 eV, so levels may lie further from one edge or both than is given, and one just inside the true gap may be missed. The edges' error also passes into the formation energies of charged states, and of those with a shallow or localised carrier."]}, "run_times": {"this_property": ["Our DFT code, r²SCAN single point (5 atoms, 72 k-points): 5 s on 4 vCPUs (Intel Xeon).", "Our DFT code, HSE06 single point (5 atoms, 72 k-points): 7 s on 16 vCPUs (AMD EPYC).", "Our DFT code, r²SCAN single point with band energies (5 atoms, 147 k-points, bands at 4 k-points): 6 s on 4 vCPUs (Intel Xeon).", "Our DFT code, r²SCAN DFPT Γ-point phonons, permittivity and Born charges with their ground state (5 atoms, 72 k-points, 243-point k-mesh for the density and further k-points of its own for the field's response): 68 s on 4 vCPUs (Intel Xeon).", "pydefect, finite-size charge corrections, 7 runs: 2 to 3 s each on 4 vCPUs (AMD EPYC), summing to 16 s.", "Our DFT code, r²SCAN single point, 2 runs (60 atoms, 1 k-point): 29 s and 35 s (charged cell) on 4 vCPUs (Intel Xeon).", "Its runs, timed or not, include those on the perfect crystal, and any on an element, but not those behind its hull of competing phases."]}}